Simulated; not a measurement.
{"formula": "Ba6Si5N2", "space_group": "Pmmn", "property": "electric field gradients and quadrupole couplings", "method": {"name": "r²SCAN", "program": "dft", "known_error": "In our tests on 74 crystals, 83 quadrupole couplings of various elements lay typically 10% from the measured ones, and within 25% four times in five, though small ones can be far off."}, "notes": ["The gradients are for atoms at rest. Vzz is the tensor's principal value of largest size. A coupling is the size of eQVzz/h, for the isotope's tabulated quadrupole moment Q (Stone, IAEA, INDC(NDS)-0833, 2021). A site's number counts its element's sites in the structure's order."], "caution": "Some of these results are doubtful; see the notes after them.", "values": {"sites": {"Ba1": {"Vzz_1e21_V_per_m2": 11.2, "asymmetry": 0.57, "isotope": "137Ba", "quadrupole_coupling_size_MHz": 64.1, "highest_NQR_line_MHz": 33.7}, "Ba2": {"Vzz_1e21_V_per_m2": 0.55, "asymmetry": 0.73, "isotope": "137Ba", "quadrupole_coupling_size_MHz": 3.11, "highest_NQR_line_MHz": 1.69}, "Ba3": {"Vzz_1e21_V_per_m2": -6.34, "asymmetry": 0.18, "isotope": "137Ba", "quadrupole_coupling_size_MHz": 36.2, "highest_NQR_line_MHz": 18.2}, "Ba4": {"Vzz_1e21_V_per_m2": 9.56, "asymmetry": 0.43, "isotope": "137Ba", "quadrupole_coupling_size_MHz": 54.5, "highest_NQR_line_MHz": 28.1}, "Si1": {"Vzz_1e21_V_per_m2": 6.71, "asymmetry": 0.28}, "Si2": {"Vzz_1e21_V_per_m2": -2.72, "asymmetry": 0.96}, "Si3": {"Vzz_1e21_V_per_m2": -2.89, "asymmetry": 0.75}, "N": {"Vzz_1e21_V_per_m2": 1.72, "asymmetry": 0.6, "Vzz_axis": "along a", "isotope": "14N", "quadrupole_coupling_size_MHz": 0.849, "highest_NQR_line_MHz": 0.764}}}, "structure": {"origin_choice": 2, "cell": {"a": 4.097, "b": 18.849, "c": 9.63}, "sites": [["Ba", "2a", 0.25, 0.25, 0.2475], ["Ba", "2b", 0.25, 0.75, 0.3554], ["Ba", "4e", 0.25, 0.0664, 0.6125], ["Ba", "4e", 0.25, 0.6105, 0.0328], ["Si", "2a", 0.25, 0.25, 0.8944], ["Si", "4e", 0.25, 0.0603, 0.2463], ["Si", "4e", 0.25, 0.6151, 0.6571], ["N", "4e", 0.25, 0.1734, 0.7936]], "relaxed_in": "r²SCAN", "starting_structure": "a guess, made by putting other elements into another crystal's structure, and relaxing or resizing it with learned potentials"}, "ground_state": {"method": "r²SCAN", "program": "dft", "energy_above_hull_meV_per_atom": 83, "magnetic_order": "none"}, "notes_on_the_results": {"notes": ["By Löwdin's projections, N's p orbital along the axis of Vzz holds 1.39 electrons, and the two across it 1.44 each on average. These counts move charge from anions to cations, so they compare only between sites with like neighbours, and to about 0.03 electron. In our tests an imbalance of under 0.2 electron followed the gradient poorly.", "At Ba1, Ba2, Ba3, Ba4, Si1, Si2 and Si3, a coarser mesh of k-points may change the gradient by up to a quarter, or by 0.04 × 10²¹ V/m² where it is small.", "Where the asymmetry is near 1, Vzz's sign and axis say little."]}, "run_times": {"this_property": ["r²SCAN single point with electric field gradients, 2 runs (26 atoms): 10 s (80 k-points) and 19 s (144 k-points) on 16 vCPUs (AMD EPYC).", "r²SCAN single point (26 atoms, 128 k-points): 26 s on 16 vCPUs (AMD EPYC).", "Together these used 15 vCPU-minutes."]}}